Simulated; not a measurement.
{"formula": "Mg3Sn", "space_group": "P6_3/mmc", "property": "surface energy and work function", "of": {"face": "(1 0 -1 0)", "termination": "2 Mg, with MgSn at 0.91 Å beneath it as cut"}, "method": {"name": "r²SCAN on a slab", "program": "dft", "known_error": "In our r²SCAN tests, work functions were 0.2 eV too low on average and up to 0.7 (37 faces of 16 crystals), and five elements' mean surface energies within 21% of measurement; compounds' are untested."}, "notes": ["The surface stress is rough: in our test on one face of a metal, it went from 0.8 to 1.9 N/m with the mesh and the thickness.", "The cut breaks 24.5 Mg–Mg (3.12 to 3.16 Å) and 12.3 Mg–Sn (3.14 Å) bonds per nm², for the two new faces together.", "The slab is bare and stoichiometric. A learned potential (PET-OMat) chose its cut and starting positions, from which r²SCAN relaxed it. A reconstruction may have been missed, and no other thickness was tried.", "The values leave out spin–orbit coupling.", "The remaining notes are on the crystal's structure and ground state.", "A real form can lie above another if it is made at high pressure or temperature. DFT can also misrank two forms, as r²SCAN puts rutile above anatase, and hcp Co above bcc."], "caution": "The crystal's structure or ground state is in some doubt; see the notes after the results.", "structure": {"cell": {"a": 6.28, "c": 5.194}, "sites": [["Mg", "6h", 0.8342, 0.6684, 0.25], ["Sn", "2c", "1/3", "2/3", 0.25]], "relaxed_in": "r²SCAN", "starting_structure": "a calculated one from the Materials Project", "slab": {"atoms": 24, "thickness_A": 16.3, "surface_cell": {"a": 5.19, "b": 6.28, "gamma": 90.0}}}, "values": {"surface_energy_J_per_m2": 0.63, "work_function_eV": 3.67, "tensile_surface_stress_averaged_over_directions_N_per_m": 1.0, "outer_atoms_move_out_from_slab_middle_A": {"Mg": -0.05}}, "ground_state": {"method": "r²SCAN", "program": "dft", "energy_above_hull_meV_per_atom": 83, "magnetic_order": "none"}, "notes_on_the_results": {"notes": ["Another cut of this face gives 0.57 J/m².", "The remaining notes are on the crystal's structure and ground state.", "Another structure of this formula, one from the Materials Project in space group Pm-3m, lies 32 meV per atom below the crystal."]}, "run_times": {"this_property": ["The learned potential PET-OMat, first guess at the structure, which DFT may not use (8 atoms): 8 s on 4 vCPUs (AMD EPYC).", "The learned potential PET-OMat, screening and relaxations of candidate slabs, 3 runs (at most 112 atoms): from 36 s (1 face) to 2.2 min (12 faces) on 16 vCPUs (AMD EPYC), summing to 3.4 min.", "r²SCAN relaxation in a fixed cell, 5 runs (24 atoms, cell with vacuum): from 15 s (36 k-points, 4 steps) to 30 s (36 k-points, 5 steps) on 16 vCPUs (AMD EPYC), summing to 1.8 min.", "r²SCAN single point, 5 runs (24 atoms, cell with vacuum): from 11 s to 24 s (both of those: 81 k-points) on 16 vCPUs (AMD EPYC), summing to 87 s.", "r²SCAN single point, 3 runs (8 atoms): from 11 s (1,053 k-points) to 46 s (1,188 k-points) on 4 vCPUs (AMD EPYC), summing to 92 s.", "Together these used 1.9 vCPU-hours.", "These runs were for 5 cuts of its faces together."]}}